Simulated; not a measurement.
{"formula": "Al4C3", "space_group": "R-3m", "property": "a calculation that gave no result", "of": {"calculation": "a search for hops in a learned potential", "settings": {"ion": "C", "by": "interstitial"}}, "method": {"name": "a search for hops in a learned potential, for the crystal as relaxed in r²SCAN", "program": "UPET 0.3.1, and the DFT code"}, "notes": ["The remaining notes are on the crystal's structure and ground state.", "The gap in r²SCAN is typically 20 to 30% too narrow, by our tests."], "structure": {"cell": {"a": 3.337, "c": 24.948}, "sites": [["Al", "6c", 0, 0, 0.1301], ["Al", "6c", 0, 0, 0.2935], ["C", "3a", 0, 0, 0], ["C", "6c", 0, 0, 0.2168]], "relaxed_in": "r²SCAN", "starting_structure": "a measured one from the Crystallography Open Database"}, "ground_state": {"method": "r²SCAN", "program": "dft", "energy_above_hull_meV_per_atom": 0, "magnetic_order": "none"}, "notes_on_the_results": {"notes": ["No barrier is given for interstitial C, since the search in the learned potential failed to reach the saddle of a hop that may decide the barrier, and a second search, in PET-OMat, gave no sound path either. So DFT had no sound path to calculate. The search ran in the learned potential PET-MAD, in a supercell of 112 atoms that repeats every 11.3 Å, with the crystal's lattice held. The interstitial and its saddles were then relaxed again in a cell of 224 atoms (13.3 Å), whose energies are given. The potential has no notion of charge. The interstitial can rest in several forms. Form A is at (0.11, 0.21, 0.01), with 3 Al at 2.00 Å and 1 C at 1.36 Å. Form B, which is 0.63 eV higher, is at (0.00, 0.00, 0.19), with 4 Al at 1.91 to 2.07 Å and 1 C at 1.25 Å. Energies are counted from the interstitial's lowest form. The interstitial's lowest hops are one from form A to form A, of 0.68 Å, with its saddle at 0.12 eV; one from form A to form B, of 3.13 Å, at 2.25 eV; one from form A to form A, of 2.83 Å, at 2.74 eV; another from form A to form A, of 2.83 Å, at 2.78 eV; another from form A to form A, of 2.83 Å, at 2.78 eV. Of 40 candidate hops, 9 were followed to a saddle, and 4 of those proved to be several hops in a row. As the potential relaxes them, without DFT, the hops that it followed to a saddle cross the crystal in the ab plane at 2.25 eV, which is at best an upper limit. That figure doesn't count as a value. Halfway along, and roughly relaxed by the potential in the smaller cell, one hop whose saddle wasn't reached lies at 0.76 eV. The search broke down there, so that is no result. Its band had its highest image at 21.80 eV when given up, which is no result either. The search was then repeated with PET-OMat as the potential. As the potential relaxes them, without DFT, the hops that it followed to a saddle cross the crystal in the ab plane at 1.59 eV, which is at best an upper limit. That figure doesn't count as a value. As the potential relaxes it, a form of the interstitial has equivalent places 0.7 Å apart, which the search counts as one. No saddle was sought for the step between them, so if the path needs that step, the barrier may be higher. Halfway along, and roughly relaxed by the potential in the smaller cell, one hop whose saddle wasn't reached lies at 0.18 eV (though its saddle is probably over 1.09). The search broke down there, so that is no result. Its band had its highest image at 3.46 eV when given up, which is no result either. Every barrier, place, length and energy here, but the perfect crystal's, comes from structures that the learned potential relaxed and DFT didn't. Fixed settings of the search for hops, unless a run says otherwise: BFGS relaxes the defect's forms to 0.015 eV/Å or for 150 steps, whichever comes first. A band starts with 5 to 9 images between its ends, and has springs of 1 eV/Å² and the improved tangent. FIRE moves it to 0.3 eV/Å or for 25 steps, and then, with its top image climbing and looser limits for the others, to 0.04 eV/Å or for 80 steps. A band that passes a resting place is split there. A top image that hasn't settled is then moved on its own, by BFGS. A hop is given up if its ends relax to other places, if over 0.12 eV/Å is left on its top image, or if an atom jumps over 2.2 Å between images. In a larger cell BFGS relaxes each form and saddle to 0.01 eV/Å or for 110 steps, with a saddle kept from moving along its band. Any band still running 120 minutes into the search is stopped, and so is any relaxation at 180 minutes. Within one search, any second potential only recalculates the energies, with no atom moved, and its figures aren't given here."]}, "run_times": {"this_calculation": ["The learned potential PET-MAD, relaxations and nudged elastic bands for an interstitial's hops (113 atoms, at least 9 paths, minima and saddles relaxed again with 225 atoms): 2.0 h on 16 vCPUs (AMD EPYC).", "The learned potential PET-OMat, relaxations and nudged elastic bands for an interstitial's hops (113 atoms, at least 21 paths, minima and saddles relaxed again with 225 atoms): 2.0 h on 16 vCPUs (AMD EPYC).", "Together these used 65 vCPU-hours."]}}